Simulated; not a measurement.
{"formula": "Ca2WO5", "space_group": "Pnma", "property": "electric field gradients and quadrupole couplings", "method": {"name": "r²SCAN", "program": "dft", "known_error": "In our tests on 74 crystals, 83 quadrupole couplings of various elements lay typically 10% from the measured ones, and within 25% four times in five, though small ones can be far off."}, "notes": ["The gradients are for atoms at rest. Vzz is the tensor's principal value of largest size. A coupling is the size of eQVzz/h, for the isotope's tabulated quadrupole moment Q (Stone, IAEA, INDC(NDS)-0833, 2021). A site's number counts its element's sites in the structure's order.", "Spin–orbit coupling is left out, which can move the gradients at and beside W. In our tests it moved some heavy elements' by next to nothing, and Bi's in Bi₂Se₃ by over half.", "We haven't compared a gradient at W with measurement, so the known error doesn't cover it.", "The remaining notes are on the crystal's structure and ground state.", "In a wide-gap oxide of Ti, V, Nb, Ta, Mo or W, the gap in r²SCAN is typically 0 to 15% below the measured edge of absorption, by our tests."], "caution": "The crystal's structure or ground state is in some doubt; see the notes after the results.", "structure": {"cell": {"a": 7.153, "b": 5.38, "c": 10.521}, "sites": [["Ca", "4c", 0.001, 0.25, 0.2317], ["Ca", "4c", 0.1579, 0.25, 0.5799], ["W", "4c", 0.1886, 0.25, 0.9384], ["O", "4a", 0, 0, 0], ["O", "4c", 0.062, 0.25, 0.7858], ["O", "4c", 0.2712, 0.25, 0.1181], ["O", "8d", 0.1469, 0.4996, 0.3985]], "relaxed_in": "r²SCAN", "starting_structure": "a calculated one from the Alexandria database"}, "values": {"sites": {"Ca1": {"Vzz_1e21_V_per_m2": -5.96, "asymmetry": 0.06, "isotope": "43Ca", "quadrupole_coupling_size_MHz": 5.88, "highest_NQR_line_MHz": 1.26}, "Ca2": {"Vzz_1e21_V_per_m2": -5.23, "asymmetry": 0.64, "isotope": "43Ca", "quadrupole_coupling_size_MHz": 5.16, "highest_NQR_line_MHz": 1.06}, "W": {"Vzz_1e21_V_per_m2": -10.7, "asymmetry": 0.14}, "O1": {"Vzz_1e21_V_per_m2": 3.8, "asymmetry": 0.61, "Vzz_axis": "towards a neighbouring W", "isotope": "17O", "quadrupole_coupling_size_MHz": 2.35, "highest_NQR_line_MHz": 0.663}, "O2": {"Vzz_1e21_V_per_m2": -2.22, "asymmetry": 0.46, "Vzz_axis": "at 34° to its shortest bond (to W)", "isotope": "17O", "quadrupole_coupling_size_MHz": 1.37, "highest_NQR_line_MHz": 0.396}, "O3": {"Vzz_1e21_V_per_m2": -2.92, "asymmetry": 0.04, "Vzz_axis": "at 82° to its shortest bond (to W)", "isotope": "17O", "quadrupole_coupling_size_MHz": 1.81, "highest_NQR_line_MHz": 0.543}, "O4": {"Vzz_1e21_V_per_m2": -1.77, "asymmetry": 0.45, "Vzz_axis": "at 45° to its shortest bond (to W)", "isotope": "17O", "quadrupole_coupling_size_MHz": 1.1, "highest_NQR_line_MHz": 0.317}}}, "ground_state": {"method": "r²SCAN", "program": "dft", "energy_above_hull_meV_per_atom": 68, "magnetic_order": "none"}, "notes_on_the_results": {"notes": ["By Löwdin's projections, O1's p orbital along the axis of Vzz holds 1.61 electrons, and the two across it 1.71 each on average; O2's p orbital along the axis of Vzz holds 1.67 electrons, and the two across it 1.63 each on average; O3's p orbital along the axis of Vzz holds 1.71 electrons, and the two across it 1.66 each on average. These counts move charge from anions to cations, so they compare only between sites with like neighbours, and to about 0.03 electron. In our tests an imbalance of under 0.2 electron followed the gradient poorly.", "The remaining notes are on the crystal's structure and ground state.", "Another structure of this formula, one from the Materials Project in space group P2_1/c, lies 27 meV per atom below the crystal."]}, "run_times": {"this_property": ["r²SCAN single point with electric field gradients (32 atoms, 108 k-points): 13 s on 16 vCPUs (AMD EPYC).", "r²SCAN single point (32 atoms, 108 k-points): 17 s on 16 vCPUs (AMD EPYC).", "Together these used 8.0 vCPU-minutes."]}}